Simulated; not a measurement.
{"series": "AlH(CH2CHCH2)* → AlH* + CH2CHCH2*, on the clean faces of conductors", "what_changes": "the face", "about": "These values are gathered from the members' own records, and the series may have further members that aren't given here. A pair of members is compared in the methods that have both. The methods disagree on it if two put it in opposite orders, each by more than any stated margin, and it's otherwise too close to tell if one is within that margin. Signs are counted likewise. A percentage is null where the mean size is within the margin. Agreement between methods doesn't show that they're right.", "quantities": [{"quantity": "the reaction's energy, in eV", "methods_and_checks": ["Plane-wave PAW DFT. rev-vdW-DF2 made the structures and vibrations, from starts that learned potentials proposed, and r²SCAN+rVV10, optB88-vdW and RPBE are single points on those structures. optB88-vdW is close kin to rev-vdW-DF2, so their agreement shows little, and RPBE has no dispersion, so it binds large fragments too weakly. A star marks what is adsorbed. Each fragment is alone in its cell on a clean face, where a film that grows is crowded and rough. Energies are electronic, with no zero-point energy unless they say so. Against 9 binding energies of H, O and small molecules on Ru, Rh and Ir, derived from measurements, the mean absolute error was 0.33 eV (29% of the mean size) in rev-vdW-DF2, 0.49 (43%) in r²SCAN+rVV10, 0.33 (29%) in optB88-vdW and 0.29 (25%) in RPBE. In rev-vdW-DF2, all of them were too strong. RPBE's error is mostly that of NH₃ and two alkanes, which it binds too weakly or not at all. In rev-vdW-DF2, 7 differences between them of over 0.2 eV (0.61 on average) were 25% off, and 100% had the right sign. So rev-vdW-DF2 missed our pass mark (0.2 eV and 25%, with differences under 50% off and 85% right in sign). Trends between faces are barely tested. No measured case had a halogen, a precursor or a large ligand, or was on Mo or a compound. In all 26 whole reactions that were checked against tabulated enthalpies (of metal halides, carbonyls and RuO₄), all four methods put the way from the gaseous precursor to the film too far uphill, by a mean 1.6 to 1.9 eV a molecule (47% to 57% of the mean size). Their spread doesn't show this error, and how it's shared among the steps is unknown."], "members": [{"member": "CoAl(110)", "rev-vdW-DF2": -0.11, "r²SCAN+rVV10": 0.06, "optB88-vdW": -0.2, "RPBE": -0.18}, {"member": "IrAl(110)", "rev-vdW-DF2": -0.23, "r²SCAN+rVV10": -0.16, "optB88-vdW": -0.26, "RPBE": -0.27}, {"member": "NiAl(100)", "rev-vdW-DF2": -0.72, "r²SCAN+rVV10": -0.69, "optB88-vdW": -0.76, "RPBE": -0.94}, {"member": "NiAl(110)", "rev-vdW-DF2": 0.33, "r²SCAN+rVV10": 0.36, "optB88-vdW": 0.36, "RPBE": 0.63}, {"member": "Ni₂Al₃(10-11)", "rev-vdW-DF2": -0.32, "r²SCAN+rVV10": -0.25, "optB88-vdW": -0.38, "RPBE": -0.34}, {"member": "RhAl(110)", "rev-vdW-DF2": -0.09, "r²SCAN+rVV10": -0.03, "optB88-vdW": -0.03, "RPBE": 0.26}], "agreement": {"margin": 0.05, "all methods but RPBE": {"on_each_member's_sign": {"agree": 4, "disagree": 1, "too_close_to_tell": 1}, "on_each_pair's_order": {"agree": 14, "disagree": 1}}, "all methods": {"on_each_member's_sign": {"agree": 4, "disagree": 2}, "on_each_pair's_order": {"agree": 14, "disagree": 1}}, "r²SCAN+rVV10 against rev-vdW-DF2": {"on_each_member's_sign": {"agree": 4, "disagree": 1, "too_close_to_tell": 1}, "on_each_pair's_order": {"agree": 14, "disagree": 0, "too_close_to_tell": 1}, "mean_difference": 0.0717, "mean_absolute_difference_as_percent_of_the_mean_size": 23.9, "mean_absolute_difference_in_changes_between_members_as_percent_of_their_mean_size": 13.7}, "optB88-vdW against rev-vdW-DF2": {"on_each_member's_sign": {"agree": 5, "disagree": 0, "too_close_to_tell": 1}, "on_each_pair's_order": {"agree": 14, "disagree": 0, "too_close_to_tell": 1}, "mean_difference": -0.0217, "mean_absolute_difference_as_percent_of_the_mean_size": 17.2, "mean_absolute_difference_in_changes_between_members_as_percent_of_their_mean_size": 17.0}, "RPBE against rev-vdW-DF2": {"on_each_member's_sign": {"agree": 5, "disagree": 1}, "on_each_pair's_order": {"agree": 14, "disagree": 0, "too_close_to_tell": 1}, "mean_difference": 0.05, "mean_absolute_difference_as_percent_of_the_mean_size": 55.6, "mean_absolute_difference_in_changes_between_members_as_percent_of_their_mean_size": 65.7}}}, {"quantity": "the barrier, as the rise from the reactants to the highest of them, the top and the products, in eV", "methods_and_checks": ["Plane-wave PAW DFT. rev-vdW-DF2 made the structures and vibrations, from starts that learned potentials proposed, and r²SCAN+rVV10, optB88-vdW and RPBE are single points on those structures. optB88-vdW is close kin to rev-vdW-DF2, so their agreement shows little, and RPBE has no dispersion, so it binds large fragments too weakly. A star marks what is adsorbed. Each fragment is alone in its cell on a clean face, where a film that grows is crowded and rough. Energies are electronic, with no zero-point energy unless they say so. Against 15 barriers of small molecules on Ru, Rh, Ir and NiAl, derived from measurements (three are those of functionals that match molecular beams, one of them RPBE), the mean absolute error was 0.41 eV (46% of the mean size) in rev-vdW-DF2, 0.50 (55%) in r²SCAN+rVV10, 0.35 (39%) in optB88-vdW and 0.16 (18%) in RPBE. On average rev-vdW-DF2 put the 7 from the gas 0.56 eV (77%) too low, the 5 splittings on the surface 0.29 eV (31%) too low and the 3 recombinations 0.28 eV (22%) too high. In rev-vdW-DF2, 29 differences between them of over 0.2 eV (0.87 on average) were 58% off, and 86% had the right sign. So rev-vdW-DF2 missed our pass mark (0.2 eV and 25%, with differences under 50% off and 85% right in sign). RPBE met it. Trends between faces are barely tested. No measured case had a halogen, a precursor or a large ligand, or was on Mo or a silicide. In all 26 whole reactions that were checked against tabulated enthalpies (of metal halides, carbonyls and RuO₄), all four methods put the way from the gaseous precursor to the film too far uphill, by a mean 1.6 to 1.9 eV a molecule (47% to 57% of the mean size). Their spread doesn't show this error, and how it's shared among the steps is unknown."], "members": [{"member": "CoAl(110)", "r²SCAN+rVV10": 1.2, "optB88-vdW": 0.91, "RPBE": 0.98}, {"member": "IrAl(110)", "rev-vdW-DF2": 0.52, "r²SCAN+rVV10": 0.6, "optB88-vdW": 0.49, "RPBE": 0.6}, {"member": "NiAl(100)", "note": "On the lowest proposed path DFT found no saddle, and its start relaxed straight to the products.", "rev-vdW-DF2": 0.04, "r²SCAN+rVV10": 0.0, "optB88-vdW": 0.09, "RPBE": 0.12}, {"member": "NiAl(110)", "rev-vdW-DF2": 0.66, "r²SCAN+rVV10": 0.66, "optB88-vdW": 0.72, "RPBE": 1.1}, {"member": "Ni₂Al₃(10-11)", "note": "On a rigid slab the saddle has no imaginary mode, so its lowest one is left out of the rates. ", "rev-vdW-DF2": 0.7, "r²SCAN+rVV10": 0.85, "optB88-vdW": 0.68, "RPBE": 0.6}, {"member": "RhAl(110)", "rev-vdW-DF2": 0.85, "r²SCAN+rVV10": 0.94, "optB88-vdW": 0.98, "RPBE": 1.43}]}]}